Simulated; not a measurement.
{"formula": "K3InAs2", "space_group": "Ibam", "property": "orbital make-up of the electronic states", "method": {"name": "r²SCAN+rVV10, with Löwdin's projections of the states", "program": "our DFT code", "known_error": "In our tests on 61 crystals, our DFT code and VASP agreed within 0.05 eV on a centre and 1 point on a share nine times in ten, but another choice of orbitals often changes a share by 10 to 60% of itself, and typically moves a centre by 0.1 eV, or by 0.3 for an early metal's d and 0.7 for a metal's p."}, "notes": ["Our DFT code projects the states on free atoms' orbitals, made orthogonal by Löwdin's method, and our own script averages over energy, so counts and shares are approximate.", "A shell's centre is the mean energy of the middle 80% of its filled states, over all its element's atoms, and its marks are the means around their 10% and 90% points. Its count includes its share of the bonds, so a formally empty shell has one too.", "Energies are from the valence-band top, and states are counted down to −17 eV. A shell may have gaps between its marks, so its centre is a mean and needn't be a level. Weight in a distant band can pull a mark far out, and the centre too.", "The shares of the highest filled and the lowest empty state are means over any states that are degenerate with them. Those within 0.3 eV can differ, since a flatter band nearby can outweigh that state.", "These states are calculated without spin–orbit coupling, which would split In 5p."], "caution": "Some of these results are doubtful; see the notes after them.", "values": {"filled_shells": {"K 3p": {"electrons_per_atom": 6.0, "centre_eV": -14.52, "lower_mark_eV": -14.7, "upper_mark_eV": -14.2}, "In 5s": {"electrons_per_atom": 1.1, "centre_eV": -5.21, "lower_mark_eV": -10.2, "upper_mark_eV": -4.1}, "In 5p": {"electrons_per_atom": 1.8, "centre_eV": null, "lower_mark_eV": null, "upper_mark_eV": -1.0}, "As 4s": {"electrons_per_atom": 1.7, "centre_eV": -9.34, "lower_mark_eV": -10.2, "upper_mark_eV": -6.3}, "As 4p": {"electrons_per_atom": 4.3, "centre_eV": -1.04, "lower_mark_eV": -3.5, "upper_mark_eV": -0.1}}, "shares_within_0.3_eV_of_the_valence_band_top_percent": {"As 4p": 92, "In 5p": 1, "the rest": 7}, "shares_within_0.3_eV_of_the_conduction_band_bottom_percent": {"As 4s": 23, "As 4p": 15, "In 5s": 3, "the rest": 59}, "shares_of_the_highest_filled_state_percent": {"As 4p": 96, "the rest": 4}, "shares_of_the_lowest_empty_state_percent": {"As 4s": 26, "As 4p": 5, "In 5s": 3, "the rest": 66}}, "structure": {"cell": {"a": 7.742, "b": 14.763, "c": 6.914}, "sites": [["K", "4a", 0, 0, 0.25], ["K", "8j", 0.2056, 0.3192, 0], ["In", "4b", 0.5, 0, 0.25], ["As", "8j", 0.1936, 0.6001, 0]], "relaxed_in": "r²SCAN+rVV10", "starting_structure": "a calculated one, made by putting other elements into a structure from the Materials Project or the Crystallography Open Database and relaxing it with the learned potential PET-OMat"}, "ground_state": {"method": "r²SCAN+rVV10", "program": "our DFT code", "energy_above_hull_meV_per_atom": 0, "magnetic_order": "none"}, "notes_on_the_results": {"notes": ["Part of In 5p lies far down, among the s bands, which pull its lower mark down to −9.8 eV, and can pull its centre too, which comes out at −3.77 eV, so neither is given as a value.", "The highest energy at which K 3p holds most of the states is −14.09 eV, and the next band begins 3.65 eV above that.", "The rest of the states lies in shells that aren't named, such as most elements' outer s, or in no orbital, as between the atoms. At the conduction-band bottom it is so large that the named shells are a poor description. Most metals' empty p shells aren't projected on, so their neighbours' counts and shares take in part of that weight.", "The remaining notes are on the crystal's structure and ground state.", "At its size, the gap in r²SCAN+rVV10 is typically 20 to 40% too narrow, by our tests, and can be under half the real one."]}, "run_times": {"this_property": ["Our DFT code, r²SCAN+rVV10 single point with density of states (12 atoms, 5×5×5 k-mesh, 9×9×9 k-mesh for the density of states): 58 s on 16 vCPUs (Intel Xeon)."]}}